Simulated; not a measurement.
{"material": "amorphous Sb₂₇As₁₇Ge₁₂Se₄₄", "nominal_atomic_percent": {"As": 17.0, "Ge": 12.0, "Sb": 27.0, "Se": 44.0}, "how_its_cells_were_made": "A learned potential (a NEP) cooled 6 melts of about 100 atoms (starting temperature 1200 K) at 0.7 K/ps, under 0.3 GPa, and another, PET-MAD, annealed them. VASP, in r²SCAN+rVV10 without spin, then relaxed each glass's atoms and volume at 0 K. The melts were cooled under a load, which was chosen to bring six trial glasses near their measured densities. So fast a quench leaves more disorder than a real glass has, and the composition may really crystallise or unmix.", "cell": "Number 6 of 6. One cell's values scatter about the glass's.", "atoms_in_the_cell": {"As": 17, "Ge": 12, "Sb": 27, "Se": 44}, "structure": {"method": "A learned potential's quench, last relaxed in r²SCAN+rVV10 by our DFT code.", "cubic_cell_side_angstrom": 14.258, "positions_angstrom": {"As": [[10.23, 9.52, 8.77], [11.55, 14.05, 1.43], [8.43, 8.51, 0.08], [7.41, 6.22, 5.71], [9.8, 7.21, 8.1], [6.54, 9.43, 8.22], [7.32, 7.12, 8.03], [6.51, 8.03, 4.2], [10.25, 13.21, 5.85], [13.59, 2.72, 13.73], [9.78, 7.19, 5.62], [13.63, 5.52, 11.74], [11.53, 2.42, 7.15], [4.32, 9.02, 11.08], [13.11, 1.74, 1.69], [11.45, 1.02, 5.17], [5.98, 8.94, 13.05]], "Ge": [[4.55, 9.8, 0.61], [2.85, 13.84, 7.62], [11.98, 8.96, 10.5], [6.53, 5.79, 1.27], [3.2, 3.04, 8.79], [6.35, 12.08, 12.45], [8.51, 9.19, 5.08], [3.8, 9.88, 3.63], [12.98, 0.7, 12.36], [5.59, 6.39, 13.27], [11.93, 10.17, 4.16], [2.35, 7.92, 12.07]], "Sb": [[6.76, 0.46, 5.39], [1.07, 1.66, 4.89], [5.9, 3.6, 12.83], [5.34, 3.83, 7.41], [13.04, 4.11, 3.89], [1.2, 6.52, 10.07], [7.38, 2.31, 9.17], [2.23, 10.7, 6.82], [8.13, 9.6, 10.45], [5.26, 5.75, 9.59], [12.65, 7.66, 12.91], [7.24, 0.08, 1.23], [2.89, 5.54, 6.28], [9.68, 1.95, 3.35], [11.03, 0.6, 9.09], [14.23, 7.9, 5.16], [3.67, 0.41, 14.04], [10.53, 0.09, 13.26], [0.47, 11.25, 11.36], [0.63, 9.35, 13.56], [3.76, 11.54, 11.31], [9.33, 3.84, 7.7], [10.44, 3.68, 10.36], [11.43, 5.85, 0.88], [4.47, 3.04, 2.71], [10.21, 11.48, 12.99], [13.54, 12.24, 1.44]], "Se": [[0.4, 13.43, 13.09], [4.51, 8.72, 5.56], [3.04, 8.46, 1.88], [2.13, 3.76, 3.78], [1.32, 3.81, 7.54], [3.52, 3.08, 0.25], [7.91, 12.21, 10.57], [4.34, 11.99, 7.73], [10.48, 4.49, 3.47], [8.04, 10.71, 6.83], [4.92, 5.56, 3.03], [14.18, 8.91, 9.46], [13.07, 5.74, 5.95], [0.75, 12.79, 7.46], [2.16, 11.42, 4.33], [3.13, 11.51, 13.89], [8.45, 14.12, 7.28], [3.08, 0.8, 9.62], [8.36, 7.11, 2.16], [5.71, 10.73, 2.48], [13.04, 8.49, 2.9], [3.14, 4.22, 10.87], [0.88, 0.55, 2.37], [8.04, 13.35, 3.61], [11.67, 12.74, 7.69], [11.71, 10.49, 0.59], [13.42, 1.08, 10.06], [4.77, 14.03, 2.03], [5.95, 0.33, 12.68], [13.86, 5.41, 1.78], [11.31, 3.55, 13.79], [3.61, 7.23, 8.25], [7.63, 2.81, 4.71], [3.2, 6.34, 13.66], [7.81, 11.94, 0.35], [12.87, 12.31, 4.05], [7.84, 4.31, 10.89], [12.49, 9.48, 6.38], [12.1, 11.4, 10.97], [3.4, 0.76, 5.61], [9.68, 10.37, 3.4], [8.94, 6.82, 12.89], [7.39, 3.6, 0.73], [12.02, 5.68, 9.93]]}}, "density": {"method": "The volume that VASP's r²SCAN+rVV10 gave after the learned potential's quench.", "known_error": "It was about 4% under the measured density in 32 chalcogenide glasses and films.", "g_per_cm3": 5.1}, "thermal_conductivity": {"method": "Calculated by the harmonic theory of Allen and Feldman, in r²SCAN+rVV10 without spin, by our plane-wave PAW DFT code. That relaxed the cell's atoms again at its volume, to 0.003 eV/Å, and found its force constants by perturbation theory, at 300 eV and Γ. They were interpolated to 4×4×4 wavevectors. The long-ranged forces of the Born charges are left out in this cell, where the filled and empty levels at that k-point, which may be a defect's, lie within 0.5 eV, and the levels there are smeared by 0.05 eV. A mode's diffusivity sums its couplings to the others by the heat flux, and we gave that sum's delta function a Gaussian's standard deviation of 0.37 meV, which is four spacings of the lower half of the modes. The modes have Bose–Einstein statistics, and the structure is frozen at every temperature. Anharmonicity, the long free paths of sound waves, any electrons' heat and a film's interfaces are left out.", "known_error": "It usually reads low, and it failed its check on changes. For about 35 chalcogenide glasses and films at room temperature, it gave a median of about 0.75 of the measured value, and 0.6 to 1.15 for eight in ten. Most bulk selenides read about 0.7, as did Ge₂Sb₂Te₅, the best-measured film, while one laboratory's films and two Te-rich glasses mostly read high. It followed the changes among bulk Ge–Ga–Se glasses, but among like tellurides it did worse than assuming none. Other temperatures are unchecked, and many such glasses soften or crystallise below 600 K.", "at_300_k_w_per_m_k": 0.151, "along_x_y_and_z_at_300_k_w_per_m_k": [0.135, 0.164, 0.154], "by_temperature_w_per_m_k": {"100 K": 0.138, "150 K": 0.145, "200 K": 0.148, "250 K": 0.15, "300 K": 0.151, "400 K": 0.152, "500 K": 0.152, "600 K": 0.152}}, "run_times": ["r²SCAN+rVV10 relaxation, perturbation theory and Allen–Feldman sums in our DFT code (100 atoms): 979 s on 16 vCPUs (AMD EPYC)."]}